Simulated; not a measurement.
{"formula": "Y3Co2Au", "space_group": "P4/mmm", "property": "altermagnetism and spin splitting", "method": {"name": "r²SCAN", "program": "dft", "known_error": "Its classing of a given order agreed with a second analysis for all 137 antiferromagnets in our tests, so it is as sure as the calculated order and structure."}, "notes": ["The values leave out spin–orbit coupling.", "The remaining notes are on the crystal's structure and ground state.", "r²SCAN puts the magnetic metals Cr, Fe and Co too low in energy beside many of their compounds, so one that has been made can seem unstable, most of all where that element is among its competing phases.", "r²SCAN can give a metal moments that are too large, or that the real one lacks, and can choose the wrong order."], "values": {"is_altermagnet": false, "largest_spin_moment_within_a_sphere_μB": 1.49}, "structure": {"cell": {"a": 3.443, "c": 10.491}, "sites": [["Y", "1a", 0, 0, 0], ["Y", "2g", 0, 0, 0.3191], ["Co", "2h", 0.5, 0.5, 0.1649], ["Au", "1d", 0.5, 0.5, 0.5]], "relaxed_in": "r²SCAN", "starting_structure": "a calculated one from the Alexandria database"}, "ground_state": {"method": "r²SCAN", "program": "dft", "energy_above_hull_meV_per_atom": 41, "magnetic_order": "antiferromagnetic"}, "notes_on_the_results": {"notes": ["In the calculated order, spins are parallel out to 6.89 Å, and opposed in all of the Co–Co pairs at 7.03 Å and in none at 7.70 Å. The real crystal's pattern can be another.", "It isn't an altermagnet, since a translation takes one spin's atoms to the other's, which makes the two spins' bands the same at every k-point. None of the orders that were searched is one."]}}